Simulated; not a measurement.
{"formula": "La3CuAg", "space_group": "Cmcm", "property": "magnetic moments under pressure", "method": {"name": "r²SCAN, from cells of slightly less and more volume with the shape and atoms relaxed, at 0 K", "program": "dft", "known_error": "In our tests of r²SCAN on three strongly magnetic metals, the net moment's fall with pressure was within 12% of the measured one in two of them, but three times too small in YFe₂, and in 29 crystals whose d ln m/d ln V was 1 or more, another meta-GGA found no magnetic order in half, and typically differed by a factor of two in the rest."}, "notes": ["The remaining notes are on the crystal's structure and ground state.", "r²SCAN can give a metal moments that are too large, or that the real one lacks, and can choose the wrong order."], "caution": "Some of these results are doubtful; see the notes after them.", "structure": {"cell": {"a": 5.339, "b": 20.126, "c": 5.34}, "sites": [["La", "4c", 0, 0.0685, 0.25], ["La", "4c", 0, 0.2493, 0.25], ["La", "4c", 0, 0.4301, 0.25], ["Cu", "4c", 0, 0.8443, 0.25], ["Ag", "4c", 0, 0.6576, 0.25]], "relaxed_in": "r²SCAN", "starting_structure": "a calculated one from the Alexandria database"}, "values": {"log_moment_slope_with_log_volume": null, "hydrostatic_bulk_modulus_GPa": 41.3}, "ground_state": {"method": "r²SCAN", "program": "dft", "energy_above_hull_meV_per_atom": 41, "magnetic_order": "antiferromagnetic"}, "notes_on_the_results": {"notes": ["With 2% less and more volume (steps of 0.02 in ln V), and the shape and atoms relaxed, in the same magnetic order, the pressure changes by +0.84 and −0.82 GPa, which is a bulk modulus of 41.3 GPa. Each 1% of volume changes a by 0.29%, b by 0.43% and c by 0.29%.", "The integral of the spin density's size, which is 0.27 μB per atom, changes by −3.58% when squeezed and by +1.88% when stretched. Those make no single slope, as where the spin state changes. The squeezed side alone gives a d ln m/d ln V of 1.79 and the stretched side 0.94, and neither counts as a result."]}, "run_times": {"this_property": ["r²SCAN relaxation in a fixed cell, 6 runs (20 atoms, 160 k-points, spin-polarised): from 1.8 min (2 steps) to 4.6 min (4 steps) on 16 vCPUs (Intel Xeon), summing to 20 min."]}}